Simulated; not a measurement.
{"formula": "HfSnSe4", "space_group": "C2/m", "property": "one free layer's structure and bands, and the energy to peel it off the crystal", "method": {"name": "r²SCAN+rVV10", "program": "dft", "known_error": "In our tests its exfoliation energies lay within the wide scatter of measurements for three crystals and 35% under the one measurement for a fourth, and of gapless layers only graphene has been compared, whose work function it put 0.3 eV too low."}, "notes": ["The layer's values leave out spin–orbit coupling.", "The shortest contact between the crystal's layers is Se–Se.", "The layer was relaxed with about 14 Å of vacuum between its images, keeping its symmetry, and wasn't tested for distortions or unstable vibrations. Its cell is converged to about 0.3% by its stress, with any steps made between relaxations in fixed cells.", "The space group and the ground state are the bulk crystal's, as are the sizes of the errors in the later notes, though their warnings about the method hold for the layer too."], "caution": "Some of these results are doubtful; see the notes after them.", "structure": {"free_layer": {"layer_group_in_its_standard_setting": "p2/m11", "cell": {"a": 3.773, "b": 6.635, "gamma": 90.0}, "columns": ["element", "x", "y", "height_Å"], "atoms": [["Hf", 0.0, 0.0, 0.0], ["Sn", 0.5, 0.5, 0.0], ["Se", 0.5, 0.1582, -1.572], ["Se", 0.0, 0.6661, -1.565], ["Se", 0.0, 0.3339, 1.565], ["Se", 0.5, 0.8418, 1.572]], "relaxed_in": "r²SCAN+rVV10"}, "bulk_crystal": {"cell": {"a": 12.733, "b": 3.778, "c": 6.645, "beta": 98.77}, "sites": [["Hf", "2a", 0, 0, 0], ["Sn", "2d", 0, 0.5, 0.5], ["Se", "4i", 0.1245, 0, 0.3702], ["Se", "4i", 0.3756, 0, 0.1219]], "relaxed_in": "r²SCAN+rVV10", "starting_structure": "a calculated one from the Alexandria database"}}, "values": {"exfoliation_energy_meV_per_Å2": 16.7, "exfoliation_energy_meV_per_atom": 70, "exfoliation_energy_from_a_better_stacking_meV_per_Å2": 17.5, "layer_band_gap_eV": 0.0, "layer_states_at_fermi_level_per_eV_per_atom": 0.1, "layer_band_overlap_eV": 0.05, "layer_work_function_eV": 6.14, "layer_magnetic_order": "none", "layer_thickness_between_outermost_nuclei_Å": 3.14, "layer_strain_when_freed_percent": {"least": -0.2, "greatest": -0.1}, "layer_spacing_in_the_crystal_Å": 6.29, "shortest_contact_between_layers_Å": 3.81}, "ground_state": {"method": "r²SCAN+rVV10", "program": "dft", "energy_above_hull_meV_per_atom": 60, "magnetic_order": "none"}, "notes_on_the_results": {"notes": ["By an estimate from runs of rigid layers, the crystal would gain 0.8 meV/Å² by sliding its layers to another stacking.", "The layer's bands overlap only slightly, and the method makes gaps too narrow, so the real layer may have one.", "The remaining notes are on the crystal's structure and ground state.", "The ground state's bands, in r²SCAN+rVV10, touch or overlap only slightly, and that functional can close a real gap."]}, "run_times": {"this_property": ["r²SCAN+rVV10 single point, 11 runs (6 atoms): from 17 s (135 k-points, spin-polarised, cell with vacuum) to 47 s (1,485 k-points) on 16 vCPUs, summing to 4.9 min.", "r²SCAN+rVV10 single point, 2 runs (6 atoms, 135 k-points, cell with vacuum): 21 to 25 s each on 4 vCPUs (AMD EPYC).", "r²SCAN+rVV10 relaxation in a fixed cell, 4 runs (6 atoms, 135 k-points, cell with vacuum): from 13 s (4 steps) to 14 s (5 steps) on 16 vCPUs (AMD EPYC), summing to 55 s.", "r²SCAN+rVV10 single point with band energies, 2 runs (6 atoms, 135 k-points, cell with vacuum): 12 s (bands at 40 k-points) and 18 s (bands at 177 k-points) on 16 vCPUs (AMD EPYC).", "Together these used 1.7 vCPU-hours."]}}